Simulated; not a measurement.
{"formula": "Mg2NiO3", "space_group": "Immm", "property": "Raman spectrum", "method": {"name": "harmonic modes at Γ, from force constants by displacements in r²SCAN+U", "program": "The DFT code, with our own scripts for the modes and their symmetries", "known_error": "In our tests on 11 magnets with a gap, ten of them with a U, half of 62 measured Raman lines were met within 1.2%, and nine in ten within 3.8%."}, "notes": ["Only a few kinds of bond are examined in naming a mode's motion, so it may also stretch others.", "The lines' areas aren't calculated.", "The magnetic order has less symmetry than the atoms, and the modes are averaged over its domains, so any splitting that it causes is left out.", "Scattering by magnons is left out.", "The remaining notes are on the crystal's structure and ground state.", "In our tests on oxides of divalent Mn or Ni, the gap in r²SCAN with a U was mostly too narrow, by up to 1.8 eV.", "r²SCAN+U can choose the wrong magnetic order, or give one to a crystal that really has none."], "values": {"lines_allowed_by_symmetry": 6, "strongest_line_cm-1": null, "strongest_line_percent_of_area": null, "strongest_line_efficiency_1e-9_per_cm_per_sr": null, "total_efficiency_1e-9_per_cm_per_sr": null, "lines": [{"frequency_cm-1": 295, "symmetry": "B2g", "kinetic_energy_and_motion": "Mg 96%"}, {"frequency_cm-1": 371, "symmetry": "B3g", "kinetic_energy_and_motion": "Mg 95%"}, {"frequency_cm-1": 408, "symmetry": "B2g", "kinetic_energy_and_motion": "O 96%"}, {"frequency_cm-1": 422, "symmetry": "Ag", "kinetic_energy_and_motion": "Mg 100%"}, {"frequency_cm-1": 498, "symmetry": "B3g", "kinetic_energy_and_motion": "O 95%; stretches Mg–O"}, {"frequency_cm-1": 520, "symmetry": "Ag", "kinetic_energy_and_motion": "O 100%; stretches Ni–O and Mg–O"}], "optical_modes_by_where_symmetry_allows_them": {"Raman": "2Ag + 2B2g + 2B3g", "infrared": "3B1u + 3B2u + 3B3u"}}, "structure": {"cell": {"a": 2.971, "b": 4.194, "c": 8.877}, "sites": [["Mg", "4i", 0, 0, 0.3348], ["Ni", "2a", 0, 0, 0], ["O", "2d", 0.5, 0, 0.5], ["O", "4j", 0.5, 0, 0.1681]], "relaxed_in": "r²SCAN+U (U = 2.4 eV on Ni)", "starting_structure": "a calculated one from the Open Quantum Materials Database"}, "ground_state": {"method": "r²SCAN+U", "program": "dft", "energy_above_hull_meV_per_atom": 3, "magnetic_order": "antiferromagnetic"}, "notes_on_the_results": {"notes": ["With the k-points that this response needs, the cell is over our size limit.", "A separate calculation of its harmonic spectrum, by frozen waves, found no imaginary mode at its own wavevectors."]}, "run_times": {"this_property": ["r²SCAN+U finite-difference Γ-point phonons with their ground state (12 atoms, 120 k-points, spin-polarised): 73 s on 16 vCPUs (AMD EPYC).", "PBEsol single point (12 atoms, 120 k-points, spin-polarised): 10 s on 4 vCPUs (AMD EPYC).", "PBEsol DFPT Raman tensors and χ⁽²⁾ with their ground state, out of memory (12 atoms, 135 k-points, 1,920-point non-uniform k-mesh for the field's response in a reduced basis, spin-polarised): 5.0 min on 32 vCPUs (AMD EPYC).", "Together these used 3.0 vCPU-hours."]}}